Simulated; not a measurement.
{"step": "Al(CH3)3Cl* → Al(CH3)2Cl* + CH3*", "face": "Rh(211)", "about": "Part of a network of reactions for the thermal atomic layer deposition of Rh on itself. The slab was cut from the crystal at rev-vdW-DF2's lattice (a = 3.811 Å), and is 8.4 Å thick, with its lowest 50% of atoms held. It has (111) terraces three atoms wide, between (100) steps. In rev-vdW-DF2's tests of this slab with Cl, CO and an adatom, a finer k-mesh than the energies' moved an energy of adsorption by up to 0.02 eV (1.3%), a wider cell (where the site was the same) by 0.006 eV (0.4%), and more held layers by 0.03 eV (1.7%), where the percentages are of those energies' mean size. The clean slab has no moment in rev-vdW-DF2, but r²SCAN+rVV10 has a magnetic state that is 2 meV an atom lower, which isn't used.", "method": "Plane-wave PAW DFT in our DFT code. rev-vdW-DF2 made the structures and vibrations, from starts that learned potentials proposed, and r²SCAN+rVV10, optB88-vdW and RPBE are single points on those structures. optB88-vdW is close kin to rev-vdW-DF2, so their agreement shows little, and RPBE has no dispersion, so it binds large fragments too weakly. A star marks what is adsorbed. Each fragment is alone in its cell on a clean face, where a film that grows is crowded and rough. Energies are electronic, with no zero-point energy unless they say so. The slab is Rh72, with its lowest 36 atoms held, in a cell of 1.07 nm² by 27.5 Å, with a dipole correction. Its k-mesh is 2×2 shifted for structures and 3×3 for energies, which are extrapolated from a Gaussian smearing of 0.2 eV. Each energy had a search for lower electronic states. rev-vdW-DF2's also tested for a magnet, and the other methods have spin only where it found one. Wavenumbers are with the slab held still, so by the reduced mass the stretch of a bond to one of its atoms is too low, by up to about half where that atom is much the lighter. Reactants and products are each at their lowest found, and apart, from runs that aren't among those timed here. For a metal complex that any cycle doses, a whole silane, H2, O2, O3 and N2O, that is only among the forms in which it lands from the gas. Atoms count as bonded within 1.22 times the sum of their covalent radii plus 0.1 Å, and hollows of different stacking aren't told apart.", "search": "The learned potential PET-MAD began 18 scans and 40 guesses with the bonds half made, and refined the lowest, which it also tried at 24 other places. Another learned potential climbed from 32 copies of the lowest tops. DFT tried 2 of the lowest paths, and a lower one may exist. Moves between sites and conformers are taken to be faster than the step. One calculator jumped between all these structures, which is the likely cause of any warning on its trajectory's energy.", "known_errors": ["Against 15 barriers of small molecules on Ru, Rh, Ir and NiAl, derived from measurements (three are those of functionals that match molecular beams, one of them RPBE), the mean absolute error was 0.41 eV (46% of the mean size) in rev-vdW-DF2, 0.50 (55%) in r²SCAN+rVV10, 0.35 (39%) in optB88-vdW and 0.16 (18%) in RPBE. On average rev-vdW-DF2 put the 7 from the gas 0.56 eV (77%) too low, the 5 splittings on the surface 0.29 eV (31%) too low and the 3 recombinations 0.28 eV (22%) too high. In rev-vdW-DF2, 29 differences between them of over 0.2 eV (0.87 on average) were 58% off, and 86% had the right sign. So rev-vdW-DF2 missed our pass mark (0.2 eV and 25%, with differences under 50% off and 85% right in sign). RPBE met it. Trends between faces are barely tested. No measured case had a halogen, a precursor or a large ligand, or was on Mo or a silicide.", "In all 26 whole reactions that were checked against tabulated enthalpies (of metal halides, carbonyls and RuO₄), all four methods put the way from the gaseous precursor to the film too far uphill, by a mean 1.6 to 1.9 eV a molecule (47% to 57% of the mean size). Their spread doesn't show this error, and how it's shared among the steps is unknown.", "A random 162 steps were searched again on PET-MAD alone, about three times as hard and from another seed. In rev-vdW-DF2 its top was over 0.1 eV lower (about 14% of a typical barrier) in 24, and that much higher in 11. Only 10 of the lower ones were converged saddles that lead to the products, and those were at most 0.5 eV lower.", "As a test of the program alone, VASP made r²SCAN+rVV10 single points on the same structures for 1099 steps of smaller fragments without spin. Its barriers differed from our DFT code's by a mean 0.004 eV (0.6% of their mean size), and by at most 0.03."], "outcome": "The top is a saddle that was converged on DFT's forces, with a negative curvature along its mode. DFT relaxations from its two sides gave the structures before and after it. Those could stop at 0.05 eV/Å, so either may be a shelf and no true minimum.", "top_above_the_reactants_eV": {"rev-vdW-DF2": 0.03, "r²SCAN+rVV10": 0.12, "optB88-vdW": 0.02, "RPBE": -0.05, "range": "0.17 eV, of values near zero (0.10 eV without RPBE)"}, "reaction_energy_eV": {"rev-vdW-DF2": -1.68, "r²SCAN+rVV10": -1.73, "optB88-vdW": -1.56, "RPBE": -1.66, "range": "0.17 eV, 10% of their mean size (0.17 eV without RPBE)", "signs": "agree"}, "rates": {"about": "By transition-state theory, at kT/h over the highest in free energy of the top and the two sides, with no tunnelling, diffusion or count of equivalent paths. Where two fragments meet, a constant is per site, and is to be multiplied by both coverages. The adsorbate's atoms vibrate harmonically on a rigid slab, with imaginary modes and those under 50 cm⁻¹ raised to that, which understates the entropy of what is loosely bound.", "°C": [200, 300, 400], "forward": {"rev-vdW-DF2_zero_point_change_to_the_top_eV": 0.03, "rev-vdW-DF2_prefactor_over_the_top_at_300_°C_per_s": "1.2e+13", "log10_rate_constant_per_s": {"rev-vdW-DF2": [12.4, 12.6, 12.7], "r²SCAN+rVV10": [11.4, 11.8, 12.0], "optB88-vdW": [12.6, 12.7, 12.8], "RPBE": [13.0, 13.1, 13.1], "range": [1.6, 1.3, 1.1], "range_without_RPBE": [1.2, 0.9, 0.8]}}, "backward": {"rev-vdW-DF2_zero_point_change_to_the_top_eV": 0.02, "rev-vdW-DF2_prefactor_over_the_top_at_300_°C_per_s": "7.1e+12", "log10_rate_constant_per_s": {"rev-vdW-DF2": [-5.5, -2.3, 0.0], "r²SCAN+rVV10": [-7.0, -3.6, -1.1], "optB88-vdW": [-4.2, -1.2, 0.9], "RPBE": [-4.8, -1.6, 0.6], "range": [2.8, 2.4, 2.0], "range_without_RPBE": [2.8, 2.4, 2.0]}}}, "in_rev-vdW-DF2": {"apart": {"Al(CH3)3Cl*": "C to 1 Rh (×2); Cl to 1 Rh", "Al(CH3)2Cl*": "Al to 3 Rh; C to 1 Rh; Cl to 1 Rh", "CH3*": "C to 2 Rh; H to 1 Rh"}, "along_the_path": {"before": {"eV_against_the_top_on_the_structures_mesh": -0.04, "parting_Al1–C2_Å": 2.41, "bonded": "C to 1 Rh; Cl to 1 Rh"}, "top": {"eV_against_the_top_on_the_structures_mesh": 0.0, "parting_Al1–C2_Å": 2.7, "bonded": "C to 1 Rh; Cl to 2 Rh"}, "after": {"eV_against_the_top_on_the_structures_mesh": -0.99, "parting_Al1–C2_Å": 2.87, "bonded": "Al to 2 Rh; C to 2 Rh; H to 1 Rh; Cl to 2 Rh"}}, "at_the_top": {"bonds_to_the_slab_Å": {"C2–Rh(s)": [2.06], "Cl14–Rh(s)": [2.5, 2.56]}, "own_bonds_Å": {"Al1–C6": 1.95, "Al1–C10": 1.95, "Al1–Cl14": 2.28}, "bader_charge_e": -0.15, "bader_charges_e": {"Al1": 2.24, "C2": -0.24, "C6": -0.72, "C10": -0.75, "Cl14": -0.69}, "work_function_eV": {"clean": 5.15, "with_it": 4.46}, "d_band_centre_of_the_bonded_atoms_when_clean_eV": -1.59, "largest_move_of_a_slab_atom_Å": 0.05, "wavenumbers_cm-1": "79i 42 47 58 68 87 110 121 131 144 153 166 191 198 317 477 534 559 600 629 678 690 708 716 1026 1160 1187 1368 1377 1379 1392 1401 1405 2824 2878 2929 2944 2957 2980 2983 3002 3022", "structure_Å": "Al1 0.00 0.00 2.96; C2 1.50 -1.98 1.90; H3 2.44 -2.36 2.34; H4 0.66 -2.27 2.55; H5 1.64 -0.88 1.76; C6 0.04 -0.81 4.73; H7 -0.45 -1.79 4.77; H8 -0.50 -0.15 5.44; H9 1.07 -0.92 5.10; C10 0.72 1.73 2.41; H11 0.68 2.43 3.26; H12 1.77 1.66 2.07; H13 0.13 2.15 1.58; Cl14 -2.10 -0.37 2.14; Rh(s) 1.11 -2.79 0.04; Rh(s) -3.09 0.66 0.02; Rh(s) -0.96 -1.09 0.03"}}, "notes": ["In RPBE the top lies below the reactants or the products, so the barrier is only the rise to the higher of those."], "doubts": ["Some of these results are doubtful; see the notes after them."], "notes_on_the_results": {"doubts": ["Al(CH3)3Cl* has a pose 0.72 eV lower in rev-vdW-DF2 that counts as broken, though its Al–C distance is only 2.72 Å, so its energy depends on where a bond is taken to end."]}, "run_times": ["a search for a fragment's poses with the learned potential PET-MAD (86 atoms): 1,063 s on 16 vCPUs (AMD EPYC).", "a search for a step's saddles with the learned potential PET-MAD (86 atoms): 1,691 s on 16 vCPUs (AMD EPYC).", "rev-vdW-DF2 search for a saddle and its ends in our DFT code, with the learned potential PET-MAD choosing the steps, 2 runs (86 atoms): 371 to 1,667 s each on 16 vCPUs (AMD EPYC, Intel Xeon).", "rev-vdW-DF2 relaxation of a slab in our DFT code (72 atoms): 34 s on 16 vCPUs (AMD EPYC).", "rev-vdW-DF2 single point on a slab in our DFT code, with a search for lower electronic states, 3 runs (72 to 86 atoms): 21 to 450 s each on 16 vCPUs (AMD EPYC).", "r²SCAN+rVV10 single point on a slab in our DFT code, with a search for lower electronic states, 2 runs (72 to 86 atoms): 139 to 476 s each on 16 vCPUs (AMD EPYC, Intel Xeon).", "optB88-vdW single point on a slab in our DFT code, with a search for lower electronic states, 2 runs (72 to 86 atoms): 38 to 118 s each on 16 vCPUs (AMD EPYC, Intel Xeon).", "RPBE single point on a slab in our DFT code, with a search for lower electronic states, 2 runs (72 to 86 atoms): 29 to 157 s each on 16 vCPUs (AMD EPYC, Intel Xeon).", "searches for saddles and their ends with a learned potential, and not DFT (86 atoms): 28 s on one shared H100.", "rev-vdW-DF2 force constants of an adsorbate by finite differences in our DFT code, 3 runs (86 atoms): 486 to 1,083 s each on 16 vCPUs (AMD EPYC, Intel Xeon)."]}